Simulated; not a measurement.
{"formula": "Ca3Cu9Al2", "space_group": "Immm", "property": "Bader charges", "method": {"name": "r²SCAN, with Bader's analysis of the density", "program": "our DFT code", "known_error": "In our tests on over 100 crystals, our DFT code's and VASP's mean charges of an element differed by 0.01 e in the median, and by about 0.3 e at most, in perchlorates, where our DFT code's match a calculation with all the electrons."}, "notes": ["Sites are numbered by element in the order of the structure's list, and are given only where an element's atoms differ by 0.05 e or more.", "A Bader charge is not an oxidation state: in a salt it's usually smaller, and in an alloy it also counts how the atoms share the space.", "Our own script averages the atoms' charges, and gives any maximum of the density on a bond between two like atoms of a non-metal or metalloid to those atoms.", "Electrons between the atoms, as in an electride, count as an atom's unless the density has a maximum there."], "caution": "The crystal's structure or ground state is in some doubt; see the notes after the results.", "values": {"mean_charges_e": {"Ca": 1.38, "Cu": -0.75, "Al": 1.28}, "charges_of_unlike_sites_e": {"Cu1": -0.48, "Cu2": -0.9, "Cu3": -0.65}, "mean_basin_volumes_Å3": {"Ca": 14.6, "Cu": 19.3, "Al": 11.5}}, "structure": {"cell": {"a": 4.109, "b": 9.436, "c": 12.382}, "sites": [["Ca", "2a", 0, 0, 0], ["Ca", "4i", 0, 0, 0.2927], ["Cu", "2d", 0.5, 0, 0.5], ["Cu", "8l", 0, 0.2815, 0.1087], ["Cu", "8l", 0, 0.2986, 0.3068], ["Al", "4h", 0, 0.2046, 0.5]], "relaxed_in": "r²SCAN", "starting_structure": "a calculated one from the Alexandria database"}, "ground_state": {"method": "r²SCAN", "program": "our DFT code", "energy_above_hull_meV_per_atom": 62, "magnetic_order": "none"}, "notes_on_the_results": {"notes": ["The remaining notes are on the crystal's structure and ground state.", "The crystal's relaxation moved far from the starting structure."]}, "run_times": {"this_property": ["Our DFT code, r²SCAN single point with Bader charges (14 atoms, 384 k-points): 23 s on 16 vCPUs (Intel Xeon)."]}}